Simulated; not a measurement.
{"formula": "Ta3RuAl2C", "space_group": "Fd-3m", "property": "electric field gradients and quadrupole couplings", "method": {"name": "r²SCAN", "program": "dft", "known_error": "In our tests on 74 crystals, 83 quadrupole couplings of various elements lay typically 10% from the measured ones, and within 25% four times in five, though small ones can be far off."}, "notes": ["The gradients are for atoms at rest. Vzz is the tensor's principal value of largest size. A coupling is the size of eQVzz/h, for the isotope's tabulated quadrupole moment Q (Stone, IAEA, INDC(NDS)-0833, 2021).", "Spin–orbit coupling is left out, which can move the gradients at and beside Ta. In our tests it moved some heavy elements' by next to nothing, and Bi's in Bi₂Se₃ by over half."], "caution": "Some of these results are doubtful; see the notes after them.", "structure": {"origin_choice": 2, "cell": {"a": 11.675}, "sites": [["Ta", "48f", 0.4345, 0.125, 0.125], ["Ru", "16c", 0, 0, 0], ["Al", "32e", 0.208, 0.208, 0.208], ["C", "16d", 0.5, 0.5, 0.5]], "relaxed_in": "r²SCAN", "starting_structure": "a guess, made by putting other elements into another crystal's structure, and relaxing or resizing it with learned potentials"}, "values": {"sites": {"Ta": {"Vzz_1e21_V_per_m2": -18.1, "asymmetry": 0.68, "isotope": "181Ta", "quadrupole_coupling_size_MHz": 1389, "highest_NQR_line_MHz": 283}, "Ru": {"Vzz_1e21_V_per_m2": -3.75, "asymmetry": 0.0, "isotope": "101Ru", "quadrupole_coupling_size_MHz": 41.8, "highest_NQR_line_MHz": 12.5}, "Al": {"Vzz_1e21_V_per_m2": 1.34, "asymmetry": 0.0, "Vzz_axis": "along ⟨111⟩", "isotope": "27Al", "quadrupole_coupling_size_MHz": 4.74, "highest_NQR_line_MHz": 1.42}, "C": {"Vzz_1e21_V_per_m2": -0.49, "asymmetry": 0.0}}}, "ground_state": {"method": "r²SCAN", "program": "dft", "energy_above_hull_meV_per_atom": 0, "magnetic_order": "none"}, "notes_on_the_results": {"notes": ["Among the atoms of Al, Vzz lies along 4 different directions.", "By Löwdin's projections, Al's p orbital along the axis of Vzz holds 0.78 electrons, and the two across it 0.85 each on average. These counts move charge from anions to cations, so they compare only between sites with like neighbours, and to about 0.03 electron. In our tests an imbalance of under 0.2 electron followed the gradient poorly.", "At Ta, Ru and C, a coarser mesh of k-points may change the gradient by up to a quarter, or by 0.04 × 10²¹ V/m² where it is small."]}, "run_times": {"this_property": ["r²SCAN single point with electric field gradients (28 atoms, 7×7×7 k-mesh): 7 s on 16 vCPUs (AMD EPYC).", "r²SCAN single point with electric field gradients (28 atoms, 5×5×5 k-mesh): 22 s on 4 vCPUs (Intel Xeon).", "r²SCAN single point (28 atoms, 6×6×6 k-mesh): 48 s on 4 vCPUs (Intel Xeon).", "Together these used 6.5 vCPU-minutes."]}}